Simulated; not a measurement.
{"material": "amorphous As₂₅Se₇₀S₅", "nominal_atomic_percent": {"As": 25.0, "S": 5.0, "Se": 70.0}, "how_its_cells_were_made": "A learned potential (a NEP) cooled 6 melts of about 100 atoms (starting temperature 1200 K) at 0.7 K/ps, under 0.3 GPa, and another, PET-MAD, annealed them. VASP, in r²SCAN+rVV10 without spin, then relaxed each glass's atoms and volume at 0 K. The melts were cooled under a load, which was chosen to bring six trial glasses near their measured densities. So fast a quench leaves more disorder than a real glass has, and the composition may really crystallise or unmix.", "cells": 6, "density": {"method": "The volume that VASP's r²SCAN+rVV10 gave after the learned potential's quench.", "known_error": "It was about 4% under the measured density in 32 chalcogenide glasses and films.", "g_per_cm3": 4.23}, "thermal_conductivity": {"method": "Calculated by the harmonic theory of Allen and Feldman, in r²SCAN+rVV10 without spin, by our plane-wave PAW DFT code. That relaxed each cell's atoms again at its volume, to 0.003 eV/Å, and found its force constants by perturbation theory, at 300 eV and Γ. They were interpolated to 4×4×4 wavevectors, with the long-ranged forces of the Born charges. Those forces are left out in cells 3 and 4, where the filled and empty levels at that k-point, which may be a defect's, lie within 0.5 eV, and the levels there are smeared by 0.05 eV. A mode's diffusivity sums its couplings to the others by the heat flux, and we gave that sum's delta function a Gaussian's standard deviation of 0.35 to 0.39 meV, which is four spacings of the lower half of the modes. The modes have Bose–Einstein statistics, and the structure is frozen at every temperature. Anharmonicity, the long free paths of sound waves, any electrons' heat and a film's interfaces are left out.", "known_error": "It usually reads low, and it failed its check on changes. For about 35 chalcogenide glasses and films at room temperature, it gave a median of about 0.75 of the measured value, and 0.6 to 1.15 for eight in ten. Most bulk selenides read about 0.7, as did Ge₂Sb₂Te₅, the best-measured film, while one laboratory's films and two Te-rich glasses mostly read high. It followed the changes among bulk Ge–Ga–Se glasses, but among like tellurides it did worse than assuming none. Other temperatures are unchecked, and many such glasses soften or crystallise below 600 K.", "numerical_tests": "In tests on about ten chalcogenide cells, another k-point moved the value at 300 K by up to 4%, and the recommended 500 eV by about 1% at most. Leaving out the Born charges' forces lowered it by 2 to 6%. VASP's force constants, with our own sum, gave 7% more in one cell. Twice the atoms moved GeSe₂'s by −1 ± 3%.", "cautions": ["Some of these results are doubtful; see the notes after them."], "at_300_k_w_per_m_k": 0.139, "its_standard_error_over_the_cells": 0.003, "by_cell_at_300_k_w_per_m_k": {"1": 0.134, "2": 0.15, "3": 0.145, "4": 0.134, "5": 0.133, "6": 0.139}, "thermal_diffusivity_at_300_k_mm2_per_s": 0.105, "by_temperature_w_per_m_k": {"100 K": 0.127, "150 K": 0.134, "200 K": 0.137, "250 K": 0.138, "300 K": 0.139, "400 K": 0.14, "500 K": 0.14, "600 K": 0.141}, "notes_on_the_results": {"cautions": ["In cells 3 and 6, some interpolated modes away from Γ are imaginary, and are left out.", "Cell 6: It had an imaginary mode of 1.4 cm⁻¹ at Γ, and was pushed along that and relaxed again."]}}, "minimum_thermal_conductivity": {"method": "Cahill and Pohl's formula, for comparison, with the speeds of sound from Voigt's averages of VASP's r²SCAN+rVV10 elastic constants. For those a learned potential proposed how the ions follow a strain.", "known_error": "It reads high. For about 35 chalcogenides, the value at 300 K was a median 1.3 times the measured one, and 1.1 to 2.1 for eight in ten. Such cells' Young's moduli average about 14% under the measured ones, so the speeds are probably a little low.", "longitudinal_and_transverse_speeds_km_per_s": [2.1, 1.09], "at_300_k_w_per_m_k": 0.25, "at_high_temperature_w_per_m_k": 0.25}, "thermodynamics": {"method": "Our harmonic sums over the same r²SCAN+rVV10 modes of our DFT code, at constant volume.", "known_error": "They weren't checked against measurements. They leave out anharmonicity, expansion, the glass transition and the configurational entropy.", "heat_capacity_j_per_g_k": {"100 K": 0.231, "150 K": 0.273, "200 K": 0.295, "250 K": 0.306, "300 K": 0.313, "400 K": 0.32, "500 K": 0.323, "600 K": 0.325}, "vibrational_entropy_at_300_k_j_per_k_and_mole_of_atoms": 42.6, "zero_point_energy_mev_per_atom": 26.3}, "vibrations": {"method": "Our sums over the same harmonic r²SCAN+rVV10 modes and Allen–Feldman diffusivities of our DFT code, with the cells pooled. A participation ratio is 1 where all atoms share a mode's energy equally.", "known_error": "They weren't checked against measurements. In four cells of various glasses, VASP's wavenumbers agreed within about 5 cm⁻¹ (root mean square). So small a cell describes the lowest band poorly, and overstates a localised mode's participation ratio.", "columns": ["per cent of the modes", "their mean diffusivity in mm²/s", "per cent of the conductivity at 300 K", "their mean participation ratio at Γ", "per cent of the infrared intensity at Γ, by the Born charges of cells 1, 2, 5 and 6"], "by_wavenumber_per_cm": {"0 to 20": [3.7, 0.378, 14.0, 0.41, 0.1], "20 to 40": [10.4, 0.252, 26.4, 0.49, 0.8], "40 to 60": [11.1, 0.184, 20.5, 0.48, 1.5], "60 to 80": [10.4, 0.134, 13.8, 0.45, 2.4], "80 to 100": [9.4, 0.103, 9.6, 0.43, 3.0], "100 to 120": [8.2, 0.076, 6.1, 0.35, 4.4], "120 to 140": [5.9, 0.04, 2.3, 0.22, 2.7], "140 to 160": [2.9, 0.013, 0.4, 0.11, 2.7], "160 to 180": [1.1, 0.007, 0.1, 0.05, 2.4], "180 to 200": [1.1, 0.015, 0.2, 0.06, 5.3], "200 to 220": [4.7, 0.022, 1.0, 0.11, 23.0], "220 to 240": [8.9, 0.032, 2.6, 0.19, 21.4], "240 to 260": [8.8, 0.023, 1.8, 0.17, 8.8], "260 to 280": [8.1, 0.019, 1.3, 0.15, 7.8], "280 to 300": [2.0, 0.008, 0.1, 0.06, 1.5], "300 to 320": [0.3, 0.005, 0.0, 0.03, 2.4], "320 to 340": [0.7, 0.002, 0.0, 0.02, 2.8], "340 to 360": [0.8, 0.003, 0.0, 0.02, 3.7], "360 to 380": [1.2, 0.001, 0.0, 0.02, 1.6], "380 to 400": [0.2, 0.001, 0.0, 0.02, 1.5]}}, "dielectric_response": {"method": "Perturbation theory in r²SCAN+rVV10 by our DFT code, on one shifted k-point, with the ions' part from the harmonic modes at Γ. One soft mode can dominate that part in a cell, so these are medians over cells 1, 2, 5 and 6.", "known_error": "These weren't checked against measurements, and defect levels in a quenched cell's gap can inflate them. In 99 chalcogenide cells the electronic constant was a median 6% above that of a method in VASP, and the static one 9%. In cells 1 and 2, the program warned that the k-points may be too few for this response.", "electronic_dielectric_constant": 7.71, "static_dielectric_constant": 10.2, "mean_born_charges_e": {"As": 1.73, "S": -1.01, "Se": -0.54}}, "run_times": ["r²SCAN+rVV10 relaxation, perturbation theory with a field and Allen–Feldman sums in our DFT code, 4 runs (97 to 103 atoms): 949 to 2,493 s each on 16 vCPUs (AMD EPYC).", "r²SCAN+rVV10 relaxation, perturbation theory and Allen–Feldman sums in our DFT code, 2 runs (97 to 103 atoms): 1,117 to 1,168 s each on 16 vCPUs (AMD EPYC)."]}